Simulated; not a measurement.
{"formula": "Fr2HoAgBr6", "space_group": "Fm-3m", "property": "band gap", "method": {"name": "HSE06, without phonons or spin–orbit coupling, but for the values that name the coupling", "program": "our DFT code", "known_error": "In our tests on ten ionic halides to which it gave 4 to 6 eV, HSE06 was 1.1 to 2.6 eV narrower than the measured band gap."}, "notes": ["Real 4f levels can lie within the gap, and absorb light below it.", "The remaining notes are on the crystal's structure and ground state.", "Nearly all the compounds of Fr from which the hull is built are copies of like elements' compounds, so a missing competing phase is likelier than usual.", "Ho is calculated as trivalent, with its 4f electrons held in the core, so their moment and levels are left out. Its PAW file is pslibrary's, regenerated with an added f projector that was set by agreement with VASP.", "The ground state's values with spin–orbit coupling are our DFT code's without it, plus the changes that VASP finds in r²SCAN, since our DFT code can't add it with our PAW files that hold 4f electrons in the core."], "structure": {"cell": {"a": 11.163}, "sites": [["Fr", "8c", 0.25, 0.25, 0.25], ["Ag", "4a", 0, 0, 0], ["Ho", "4b", 0.5, 0.5, 0.5], ["Br", "24e", 0.253, 0, 0]], "relaxed_in": "r²SCAN+rVV10", "starting_structure": "a guess, made by putting other elements into another crystal's structure, with its cell estimated from like compounds, by learned potentials and a fit to DFT's volumes"}, "values": {"band_gap_eV": 4.49, "gap_type": "indirect", "valence_top_at": "L", "conduction_bottom_at": "Γ", "least_direct_gap_eV": 4.97, "least_direct_gap_at": "Γ", "band_gap_with_spin_orbit_eV": 4.39, "least_direct_gap_with_spin_orbit_eV": 4.89}, "ground_state": {"method": "r²SCAN+rVV10", "program": "our DFT code", "energy_above_hull_meV_per_atom": 0, "band_gap_eV": 3.74, "band_gap_with_spin_orbit_eV": 3.64, "magnetic_order_without_4f_moments": "none"}, "notes_on_the_results": {"notes": ["The gap with spin–orbit coupling is HSE06's, less the 0.10 eV that the coupling takes from the gap in VASP's r²SCAN on this structure. That is only an estimate. The least direct gap with it is estimated in the same way. The coupling can't be added in our DFT code, since our PAW files with 4f electrons in the core are only scalar-relativistic."]}, "run_times": {"this_property": ["Our DFT code, HSE06 single point with band energies (10 atoms, 16 k-points, bands at 3 k-points): 83 s on 16 vCPUs (Intel Xeon)."]}}